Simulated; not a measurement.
{"formula": "PdAuSb2", "space_group": "P-3m1", "property": "relaxed structure and formation energy", "method": {"name": "r²SCAN", "program": "dft", "known_error": "On compounds other than oxides and halides in our tests, it missed measured formation enthalpies by 0.06 eV per atom and volumes by 1.6% on average. Its competing phases and elements may have used any of our builds. Put on one zero, their energies agreed within 0.13 meV per atom in nine of ten, but about one magnetic run in fifty ended in another state."}, "notes": ["A learned potential took the relaxation's first steps, and DFT finished it. No distortion of lower symmetry was looked for, except any that an order of spins or orbitals brings, so the crystal may be unstable against one.", "The values with spin–orbit coupling rest on a further run, with no atom moved. All the others leave it out.", "The hull is built from a list of measured and predicted phases of these elements, in the same method. Most of those were relaxed by a learned potential and then loosely by DFT, which in a few left the potential's cell as it was.", "In our tests the cohesive energies of 22 transition metals missed by 0.4 eV per atom on average, and a compound carries its elements' errors in proportion.", "The states at the Fermi level are averaged over about 0.1 eV.", "The formation energy is relative to fcc Pd (ferromagnetic in r²SCAN, unlike the real metal; the moments lower that metal by about 10 meV per Pd atom), fcc Au and rhombohedral Sb.", "Our list of phases has no other structure of this formula, so none was compared."], "values": {"formation_energy_eV_per_atom": -0.23, "energy_above_hull_meV_per_atom": 28, "cohesive_energy_eV_per_atom": 3.38, "band_gap_eV": 0.0, "states_at_fermi_level_per_eV_per_atom": 0.39, "unenhanced_sommerfeld_coefficient_mJ_per_K2_per_mol_of_atoms": 0.91, "density_g_per_cm3": 10.21, "volume_Å3_per_atom": 22.23, "magnetic_order": "none", "formation_energy_with_spin_orbit_eV_per_atom": -0.226, "band_gap_with_spin_orbit_eV": 0.0, "states_at_fermi_level_with_spin_orbit_per_eV_per_atom": 0.39, "dimensions_of_bonding": 3, "is_polar": false, "nearest_neighbours_Å": {"Pd–Sb": 2.77, "Pd–Au": 2.79}, "neighbours": {"Pd": "6 Sb at 2.77 Å and 2 Au at 2.79 Å", "Au": "2 Pd at 2.79 Å and 6 Sb at 2.92 Å", "Sb": "3 Pd at 2.77 Å and 3 Au at 2.92 Å"}, "shortest_distances_of_other_pairs_Å": {"Sb–Sb": 3.5}, "lowest_mixture_of_other_formulas": [{"formula": "PdSb2", "space_group": "Pa-3", "share_of_atoms": 0.75, "formation_energy_eV_per_atom": -0.344, "structure_is_from": "the Materials Project"}, {"formula": "Au", "share_of_atoms": 0.25}], "energy_above_that_mixture_meV_per_atom": 28}, "structure": {"cell": {"a": 4.29, "c": 5.58}, "sites": [["Pd", "1a", 0, 0, 0], ["Au", "1b", 0, 0, 0.5], ["Sb", "2d", "1/3", "2/3", 0.2216]], "relaxed_in": "r²SCAN", "before_relaxation": {"source": "a calculated one, made by putting other elements into a structure from the Materials Project or the Crystallography Open Database and relaxing it with the learned potential PET-OMat", "space_group": "P-3m1", "cell": {"a": 4.344, "c": 5.579}, "sites": [["Pd", "1a", 0, 0, 0], ["Au", "1b", 0, 0, 0.5], ["Sb", "2d", "1/3", "2/3", 0.2194]]}}, "notes_on_the_results": {"notes": ["No lower state came from starting with parallel or opposed spins."]}, "run_times": {"relaxation_and_ground_state": ["r²SCAN single point, 8 runs: from 7 s (4 atoms, 108 k-points, spin-polarised) to 17 s (8 atoms, 243 k-points, spin-polarised, light settings) on 4 vCPUs (AMD EPYC), summing to 77 s.", "r²SCAN single point, 2 runs (8 atoms, spin-polarised, light settings): 8 s (224 k-points) and 11 s (256 k-points) on 16 vCPUs (AMD EPYC).", "r²SCAN relaxation (4 atoms, 525 k-points, 5 steps): 13 s on 4 vCPUs (AMD EPYC).", "r²SCAN relaxation (4 atoms, 2,916 k-points, 5 steps): 17 s on 16 vCPUs (AMD EPYC).", "r²SCAN single point with band energies (4 atoms, 486 k-points, bands at 250 k-points): 13 s on 4 vCPUs (AMD EPYC).", "r²SCAN single point with density of states (4 atoms, 2,112 k-points): 20 s on 4 vCPUs (AMD EPYC).", "r²SCAN+SOC single point with density of states (4 atoms, 2,112 k-points): 24 s on 16 vCPUs (AMD EPYC).", "Together these used 24 vCPU-minutes."]}}